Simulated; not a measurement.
{"formula": "CrFeB", "space_group": "Ima2", "property": "magnetic ground state among collinear orders", "method": {"name": "r²SCAN", "program": "dft", "known_error": "On metals of V to Ni other than oxides and halides in our tests, it told rightly whether a magnet has a net moment or is an antiferromagnet in 82 of 96, made strong magnets' net moments 14% too large on average, and gave moments to 13 of 22 that have no magnetic order. Its competing phases and elements may have used any of our builds. Put on one zero, their energies agreed within 0.13 meV per atom in nine of ten, but about one magnetic run in fifty ended in another state."}, "notes": ["The moments are spins alone, and a site's is that within a sphere whose radius is about 0.4 of its atom's shortest bond.", "r²SCAN puts the magnetic metals Cr, Fe and Co too low in energy beside many of their compounds, so one that has been made can seem unstable, most of all where that element is among its competing phases.", "Plain r²SCAN's moments in the antiferromagnetic metals that we tested were about right where the measured ones are large, but 1 to 2 μB too high where those are about 2 μB or less. Plain r²SCAN also gives moments, small or large, to many metals that have no magnetic order."], "caution": "Some of these results are doubtful; see the notes after them.", "values": {"magnetic_order": "antiferromagnetic", "kind_of_order_is_decided_in_this_method": true, "net_moment_μB_per_formula_unit": 0.0, "site_moments_μB": {"Cr": [1.48, -1.48], "Fe": [1.7, -1.7]}, "list_of_orders": [{"order": "the ground state's order (spins opposed in all of the Cr–Fe pairs at 2.39 Å, all at 2.43 Å and all of the Cr–Cr pairs at 2.67 Å)", "energy_meV_per_magnetic_atom": -36}, {"order": "spins opposed in all of the Cr–Fe pairs at 2.39 Å, none at 2.43 Å and none of the Cr–Cr pairs at 2.67 Å (0.6 μB on Cr)", "energy_meV_per_magnetic_atom": -28}, {"order": "spins opposed in all of the Cr–Fe pairs at 2.39 Å, half at 2.43 Å and all of the Cr–Cr pairs at 2.67 Å (0.5 μB on Cr and 2.1 μB on Fe)", "energy_meV_per_magnetic_atom": -7.2}, {"order": "parallel spins (0.2 μB on Cr and 2.1 μB on Fe)", "energy_meV_per_magnetic_atom": 0}]}, "structure": {"cell": {"a": 4.206, "b": 5.119, "c": 5.108}, "sites": [["Cr", "4b", 0.25, 0.161, 0], ["Fe", "4b", 0.25, 0.6678, 0.1823], ["B", "4a", 0, 0, 0.3486]], "relaxed_in": "r²SCAN", "starting_structure": "a calculated one from the Open Quantum Materials Database"}, "ground_state": {"method": "r²SCAN", "program": "dft", "energy_above_hull_meV_per_atom": 114}, "notes_on_the_results": {"notes": ["By their coarse meshes of k-points, the list's energies can be several meV off.", "Learned potentials relaxed some other structures of this formula and put them higher, and DFT didn't calculate them, so one may still be lower.", "Spins are opposed in all of the Cr–Fe pairs at 2.34 Å and in all at 2.46 Å.", "This is the lowest state found from 21 collinear starts. The list's distances and energies, per Cr or Fe atom, are from rougher runs with fewer k-points, on the structure relaxed from parallel spins. With the two compared states relaxed and with the full k-points, this state lies 54 meV per Cr or Fe atom below parallel spins. The list leaves out further states, from +3.6 up."]}}